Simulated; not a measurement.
{"formula": "NiPO4", "space_group": "C2", "property": "relaxed structure and formation energy", "method": {"name": "r²SCAN+U (U = 2.4 eV on Ni)", "program": "dft", "known_error": "On oxides and halides with a U in our tests, it missed measured formation enthalpies by 0.03 eV per atom and volumes by 1% on average. Its competing phases and elements may have used any of our builds. Put on one zero, their energies agreed within 0.13 meV per atom in nine of ten, but about one magnetic run in fifty ended in another state."}, "notes": ["DFT took every step of the relaxation. No distortion of lower symmetry was looked for, except any that an order of spins or orbitals brings, so the crystal may be unstable against one.", "The hull is built from a list of measured and predicted phases of these elements, in the same method. Most of those were relaxed by a learned potential and then loosely by DFT, which in a few left the potential's cell as it was.", "The energies of the metals with a U, and of O₂, F₂ and Cl₂, each have a shift that is fitted to measured formation enthalpies.", "The states at the Fermi level are averaged over about 0.1 eV.", "A label such as O1 counts that element's sites, in the structure's order.", "The formation energy is relative to Ni's fitted energy, black P (measured enthalpies usually start from red P or else from white P, which lies higher) and O₂'s fitted energy.", "r²SCAN+U can choose the wrong magnetic order, or give one to a crystal that really has none."], "caution": "Some of these results are doubtful; see the notes after them.", "values": {"formation_energy_eV_per_atom": -1.691, "energy_above_hull_meV_per_atom": 234, "band_gap_eV": 0.0, "states_at_fermi_level_per_eV_per_atom": 0.11, "unenhanced_sommerfeld_coefficient_mJ_per_K2_per_mol_of_atoms": 0.25, "density_g_per_cm3": 3.43, "volume_Å3_per_atom": 12.39, "magnetic_order": "ferromagnetic", "kind_of_order_is_decided_in_this_method": false, "net_moment_μB_per_formula_unit": 1.0, "dimensions_of_bonding": 3, "is_polar": true, "nearest_neighbours_Å": {"P–O": 1.54, "Ni–O": 1.84}, "neighbours": {"Ni": "4 O (2 at 1.84 and 2 at 1.88 Å) [NiO₄, with angles of 92, 94, 120 and 168°]", "P": "4 O at 1.54 Å", "O1": "1 P at 1.54 Å and 1 Ni at 1.88 Å (P–O–Ni 126°)", "O2": "1 P at 1.54 Å and 1 Ni at 1.84 Å (P–O–Ni 116°)"}, "lowest_mixture_of_other_formulas": [{"formula": "Ni2P2O7", "space_group": "P2_1/c", "share_of_atoms": 0.917, "formation_energy_eV_per_atom": -2.1, "structure_is_from": "the Materials Project"}, {"formula": "O2", "share_of_atoms": 0.083}], "energy_above_that_mixture_meV_per_atom": 234, "lower_form_from_a_second_start": {"space_group": "I-4", "cell": {"a": 4.895, "c": 7.341}, "sites": [["Ni", "2a", 0, 0, 0], ["P", "2c", 0, 0.5, 0.25], ["O", "8g", 0.1444, 0.2821, 0.1337]]}}, "structure": {"cell": {"a": 7.059, "b": 5.557, "c": 5.003, "beta": 130.75}, "sites": [["Ni", "2a", 0, 0, 0], ["P", "2b", 0, 0.3134, 0.5], ["O", "4c", 0.1446, 0.1688, 0.8456], ["O", "4c", 0.2011, 0.4667, 0.5445]], "relaxed_in": "r²SCAN+U (U = 2.4 eV on Ni)", "before_relaxation": {"source": "a calculated one from the Alexandria database", "space_group": "C2", "cell": {"a": 7.254, "b": 5.842, "c": 5.141, "beta": 130.85}, "sites": [["Ni", "2a", 0, 0, 0], ["P", "2b", 0, 0.3053, 0.5], ["O", "4c", 0.1379, 0.1661, 0.837], ["O", "4c", 0.1978, 0.4522, 0.5458]]}}, "notes_on_the_results": {"notes": ["A second start reached a lower form with another magnetic state, so the kind of order isn't decided.", "Through its 4 O, Ni shares corners with 4 P. Through its 4 O, P shares corners with 4 Ni.", "Started from a learned potential's guess instead, DFT relaxes the crystal into another form, with space group I-4 and 14.66 Å³ per atom, which is 40 meV per atom lower. That form is antiferromagnetic, with moments of up to 2.00 μB within atomic spheres.", "Neighbours in that form: Ni has 4 O at 1.84 Å [NiO₄ tetrahedron, angles 107 to 115°]. P has 4 O at 1.54 Å. O has 1 P at 1.54 Å and 1 Ni at 1.84 Å (P–O–Ni 130°).", "The other values and the later notes are of the crystal, and not of that form.", "Another structure of this formula, one from the Materials Project in space group P2_1/m, lies 110 meV per atom below the crystal. That structure has a formation energy of −1.801 eV per atom and 10.6 Å³ per atom, and is listed with 12 atoms in its primitive cell. On its own mesh of k-points, that structure's gap is 0.2 eV in r²SCAN+U (a full calculation may find another magnetic order, and a gap that differs by about 1 eV).", "The gap depends on the magnetic order: on the k-points of the final runs in r²SCAN+U, an order with opposed spins at +8.0 meV per Ni has a gap of about 0.5 eV, where the given order has none.", "Occupations of the d shells' natural orbitals, out of 1 for each spin, with U = 2.4 eV on Ni: Ni, majority 1.00 × 2, 0.99 × 2, 0.70 and minority 1.00 × 2, 0.99, 0.28, 0.15.", "The electrons with a U may settle in several states, and this is the lowest that a search found in this cell.", "It has no gap, as the valence and conduction bands overlap, by at least 0.28 eV.", "The crystal comes out as a metal with its U, which suits insulators: a U favours moments, and an order of charges or orbitals that would open a gap can be missed."]}, "run_times": {"relaxation_and_ground_state": ["The learned potential PET-OMat, first guess at the structure, which DFT may not use (6 atoms): 8 s on 4 vCPUs (Intel Xeon).", "r²SCAN+U single point, 30 runs: from 9 s (6 atoms, 72 k-points, spin-polarised, light settings) to 75 s (12 atoms, 216 k-points, spin-polarised) on 4 vCPUs (Intel Xeon), summing to 14 min.", "r²SCAN+U single point, 15 runs (spin-polarised): from 5 s (12 atoms, 192 k-points, light settings) to 88 s (24 atoms, 360 k-points) on 16 vCPUs, summing to 7.3 min.", "r²SCAN+U search for the lowest filling of the orbitals, 5 runs (spin-polarised, light settings): from 10 s (12 atoms, 18 k-points) to 43 s (6 atoms, 32 k-points) on 4 vCPUs (Intel Xeon), summing to 1.8 min.", "r²SCAN+U relaxation, 2 runs (6 atoms, 5×5×5 k-mesh, spin-polarised): 39 s (7 steps) and 39 s (5 steps) on 4 vCPUs (Intel Xeon).", "r²SCAN+U relaxation, 7 runs (spin-polarised): from 6 s (6 atoms, 180 k-points, 6 steps) to 44 s (12 atoms, 126 k-points, 7 steps) on 16 vCPUs, summing to 2.4 min.", "r²SCAN+U single point (6 atoms, 5×5×5 k-mesh, light settings): 11 s on 4 vCPUs (Intel Xeon).", "r²SCAN+U single point with band energies, 5 runs (6 atoms, 1,440 k-points, spin-polarised): from 10 s (bands at 19 k-points) to 71 s (bands at 1,400 k-points) on 16 vCPUs, summing to 3.0 min.", "Together these used 4.6 vCPU-hours."]}}